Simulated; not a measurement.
{"series": "A free film of a compound in the phase polar orthorhombic (Pca2₁) with (010) faces, 6 layers of cations thick, at its crystal's own lattice, with 1 × (O replaced by NH) on each face of the cell", "what_changes": "the compound", "about": "These values are gathered from the members' own records, and the series may have further members that aren't given here. A pair of members is compared in the methods that have both. The methods disagree on it if two put it in opposite orders, each by more than any stated margin, and it's otherwise too close to tell if one is within that margin. Signs are counted likewise. A percentage is null where the mean size is within the margin. Agreement between methods doesn't show that they're right.", "quantities": [{"quantity": "the mean surface energy of its two faces, against free NH3 and H2O at 0 K, in J/m²", "methods_and_checks": ["Single points, in VASP unless another code is named, on r²SCAN+rVV10 structures that the learned potential PET-MAD searched, at 0 K with static nuclei. One-shot HSE06 is HSE06's energy and levels on r²SCAN+rVV10's orbitals, without self-consistency. It hasn't been checked against measurements. A search with twice the effort, from another seed, found a lower form, by over 0.02 J/m², in 3 of 34 films with an ending or moved ions that keep their phase. The largest gain was 0.09 J/m², or 8% of their mean surface energy. The records give the forms so found, but a film with no such start may have missed as much."], "members": [{"member": "HfO2", "note": "A film that we count as having left this phase is 0.49 J/m² lower in r²SCAN+rVV10. Any faces with which it leaves its phase are passed over, so its faces needn't be those that it has at other thicknesses. The bare film that its change counts from is only metastable, 0.44 J/m² over one that has left the phase, in r²SCAN+rVV10.", "r²SCAN+rVV10": 3.021, "r²SCAN": 2.754, "PBEsol": 2.619, "LDA": 2.924, "one-shot HSE06": 2.552, "HSE06": 2.545}, {"member": "ZrO2", "note": "A film that we count as having left this phase is 0.44 J/m² lower in r²SCAN+rVV10. Any faces with which it leaves its phase are passed over, so its faces needn't be those that it has at other thicknesses. The bare film that its change counts from is only metastable, 0.37 J/m² over one that has left the phase, in r²SCAN+rVV10.", "r²SCAN+rVV10": 2.834, "r²SCAN": 2.593, "PBEsol": 2.495, "LDA": 2.793, "one-shot HSE06": 2.45, "HSE06": 2.452}, {"member": "Hf0.5Zr0.5O2", "note": "A film that we count as having left this phase is 0.47 J/m² lower in r²SCAN+rVV10. Any faces with which it leaves its phase are passed over, so its faces needn't be those that it has at other thicknesses. The bare film that its change counts from is only metastable, 0.40 J/m² over one that has left the phase, in r²SCAN+rVV10.", "r²SCAN+rVV10": 2.919, "r²SCAN": 2.666, "PBEsol": 2.551, "LDA": 2.852, "one-shot HSE06": 2.496, "HSE06": 2.493}], "agreement": {"margin": 0.02, "all methods": {"on_each_member's_sign": {"agree": 3, "disagree": 0}, "on_each_pair's_order": {"agree": 3, "disagree": 0}}, "r²SCAN against r²SCAN+rVV10": {"on_each_member's_sign": {"agree": 3, "disagree": 0}, "on_each_pair's_order": {"agree": 3, "disagree": 0}, "mean_difference": -0.254, "mean_absolute_difference_as_percent_of_the_mean_size": 8.7, "mean_absolute_difference_in_changes_between_members_as_percent_of_their_mean_size": 13.9}, "PBEsol against r²SCAN+rVV10": {"on_each_member's_sign": {"agree": 3, "disagree": 0}, "on_each_pair's_order": {"agree": 3, "disagree": 0}, "mean_difference": -0.37, "mean_absolute_difference_as_percent_of_the_mean_size": 12.6, "mean_absolute_difference_in_changes_between_members_as_percent_of_their_mean_size": 33.7}, "LDA against r²SCAN+rVV10": {"on_each_member's_sign": {"agree": 3, "disagree": 0}, "on_each_pair's_order": {"agree": 3, "disagree": 0}, "mean_difference": -0.0683, "mean_absolute_difference_as_percent_of_the_mean_size": 2.3, "mean_absolute_difference_in_changes_between_members_as_percent_of_their_mean_size": 29.9}, "one-shot HSE06 against r²SCAN+rVV10": {"on_each_member's_sign": {"agree": 3, "disagree": 0}, "on_each_pair's_order": {"agree": 3, "disagree": 0}, "mean_difference": -0.425, "mean_absolute_difference_as_percent_of_the_mean_size": 14.5, "mean_absolute_difference_in_changes_between_members_as_percent_of_their_mean_size": 45.5}, "HSE06 against r²SCAN+rVV10": {"on_each_member's_sign": {"agree": 3, "disagree": 0}, "on_each_pair's_order": {"agree": 3, "disagree": 0}, "mean_difference": -0.428, "mean_absolute_difference_as_percent_of_the_mean_size": 14.6, "mean_absolute_difference_in_changes_between_members_as_percent_of_their_mean_size": 50.3}}}, {"quantity": "the film's energy over the compound's usual crystal, against free NH3 and H2O at 0 K, in meV per cation", "methods_and_checks": ["Single points, in VASP unless another code is named, on r²SCAN+rVV10 structures that the learned potential PET-MAD searched, at 0 K with static nuclei. One-shot HSE06 is HSE06's energy and levels on r²SCAN+rVV10's orbitals, without self-consistency. It hasn't been checked against measurements. A search with twice the effort, from another seed, found a lower form, by over 0.02 J/m², in 3 of 34 films with an ending or moved ions that keep their phase. The largest gain was 0.09 J/m², or 8% of their mean surface energy. The records give the forms so found, but a film with no such start may have missed as much."], "members": [{"member": "HfO2", "note": "A film that we count as having left this phase is 0.49 J/m² lower in r²SCAN+rVV10. Any faces with which it leaves its phase are passed over, so its faces needn't be those that it has at other thicknesses. The bare film that its change counts from is only metastable, 0.44 J/m² over one that has left the phase, in r²SCAN+rVV10.", "r²SCAN+rVV10": 872.0, "r²SCAN": 815.8, "PBEsol": 777.0, "LDA": 849.2, "one-shot HSE06": 770.7, "HSE06": 769.3}, {"member": "ZrO2", "note": "A film that we count as having left this phase is 0.44 J/m² lower in r²SCAN+rVV10. Any faces with which it leaves its phase are passed over, so its faces needn't be those that it has at other thicknesses. The bare film that its change counts from is only metastable, 0.37 J/m² over one that has left the phase, in r²SCAN+rVV10.", "r²SCAN+rVV10": 825.2, "r²SCAN": 773.1, "PBEsol": 748.3, "LDA": 819.2, "one-shot HSE06": 745.7, "HSE06": 746.6}, {"member": "Hf0.5Zr0.5O2", "note": "A film that we count as having left this phase is 0.47 J/m² lower in r²SCAN+rVV10. Any faces with which it leaves its phase are passed over, so its faces needn't be those that it has at other thicknesses. The bare film that its change counts from is only metastable, 0.40 J/m² over one that has left the phase, in r²SCAN+rVV10.", "r²SCAN+rVV10": 845.3, "r²SCAN": 791.4, "PBEsol": 760.1, "LDA": 831.3, "one-shot HSE06": 755.8, "HSE06": 755.4}], "agreement": {"margin": 3.0, "all methods": {"on_each_member's_sign": {"agree": 3, "disagree": 0}, "on_each_pair's_order": {"agree": 3, "disagree": 0}}, "r²SCAN against r²SCAN+rVV10": {"on_each_member's_sign": {"agree": 3, "disagree": 0}, "on_each_pair's_order": {"agree": 3, "disagree": 0}, "mean_difference": -54.1, "mean_absolute_difference_as_percent_of_the_mean_size": 6.4, "mean_absolute_difference_in_changes_between_members_as_percent_of_their_mean_size": 8.8}, "PBEsol against r²SCAN+rVV10": {"on_each_member's_sign": {"agree": 3, "disagree": 0}, "on_each_pair's_order": {"agree": 3, "disagree": 0}, "mean_difference": -85.7, "mean_absolute_difference_as_percent_of_the_mean_size": 10.1, "mean_absolute_difference_in_changes_between_members_as_percent_of_their_mean_size": 38.7}, "LDA against r²SCAN+rVV10": {"on_each_member's_sign": {"agree": 3, "disagree": 0}, "on_each_pair's_order": {"agree": 3, "disagree": 0}, "mean_difference": -14.3, "mean_absolute_difference_as_percent_of_the_mean_size": 1.7, "mean_absolute_difference_in_changes_between_members_as_percent_of_their_mean_size": 35.9}, "one-shot HSE06 against r²SCAN+rVV10": {"on_each_member's_sign": {"agree": 3, "disagree": 0}, "on_each_pair's_order": {"agree": 3, "disagree": 0}, "mean_difference": -90.1, "mean_absolute_difference_as_percent_of_the_mean_size": 10.6, "mean_absolute_difference_in_changes_between_members_as_percent_of_their_mean_size": 46.6}, "HSE06 against r²SCAN+rVV10": {"on_each_member's_sign": {"agree": 3, "disagree": 0}, "on_each_pair's_order": {"agree": 3, "disagree": 0}, "mean_difference": -90.4, "mean_absolute_difference_as_percent_of_the_mean_size": 10.7, "mean_absolute_difference_in_changes_between_members_as_percent_of_their_mean_size": 51.5}}}, {"quantity": "the film's gap, in eV", "methods_and_checks": ["Single points, in VASP unless another code is named, on r²SCAN+rVV10 structures that the learned potential PET-MAD searched, at 0 K with static nuclei. One-shot HSE06 is HSE06's energy and levels on r²SCAN+rVV10's orbitals, without self-consistency. The crystals' ionisation energies in HSE06, one-shot or self-consistent, against 9 from photoemission on oxides and GaN: 7% off on average (our mark is 10%), and 3 are too large in size; the changes between them are 71% off (mark 50%), and 24 of 27 go the right way. This missed our marks. A search with twice the effort, from another seed, found a lower form, by over 0.02 J/m², in 3 of 34 films with an ending or moved ions that keep their phase. The largest gain was 0.09 J/m², or 8% of their mean surface energy. The records give the forms so found, but a film with no such start may have missed as much. With hydrogen on the faces, the levels depend on which of several nearly tied arrangements is lowest. In 33 of our first 94 watered films with several forms, those within 0.1 eV of each other differed by over 0.5 eV in the vacuum's step, and by up to 1.9 eV, or 30% of an ionisation energy. One-shot gaps are wider than self-consistent ones by 10% in TiO2, 32% in CeO2, and within 5% of them in our other compounds that had both."], "members": [{"member": "HfO2", "note": "A film that we count as having left this phase is 0.49 J/m² lower in r²SCAN+rVV10. Any faces with which it leaves its phase are passed over, so its faces needn't be those that it has at other thicknesses. The bare film that its change counts from is only metastable, 0.44 J/m² over one that has left the phase, in r²SCAN+rVV10.", "r²SCAN+rVV10": 3.29, "one-shot HSE06": 4.3, "HSE06": 4.21}, {"member": "ZrO2", "note": "A film that we count as having left this phase is 0.44 J/m² lower in r²SCAN+rVV10. Any faces with which it leaves its phase are passed over, so its faces needn't be those that it has at other thicknesses. The bare film that its change counts from is only metastable, 0.37 J/m² over one that has left the phase, in r²SCAN+rVV10.", "r²SCAN+rVV10": 2.9, "one-shot HSE06": 3.87, "HSE06": 3.78}, {"member": "Hf0.5Zr0.5O2", "note": "A film that we count as having left this phase is 0.47 J/m² lower in r²SCAN+rVV10. Any faces with which it leaves its phase are passed over, so its faces needn't be those that it has at other thicknesses. The bare film that its change counts from is only metastable, 0.40 J/m² over one that has left the phase, in r²SCAN+rVV10.", "r²SCAN+rVV10": 3.03, "one-shot HSE06": 4.03, "HSE06": 3.94}], "agreement": {"margin": 0.05, "all methods": {"on_each_member's_sign": {"agree": 3, "disagree": 0}, "on_each_pair's_order": {"agree": 3, "disagree": 0}}, "one-shot HSE06 against r²SCAN+rVV10": {"on_each_member's_sign": {"agree": 3, "disagree": 0}, "on_each_pair's_order": {"agree": 3, "disagree": 0}, "mean_difference": 0.993, "mean_absolute_difference_as_percent_of_the_mean_size": 32.3, "mean_absolute_difference_in_changes_between_members_as_percent_of_their_mean_size": 10.3}, "HSE06 against r²SCAN+rVV10": {"on_each_member's_sign": {"agree": 3, "disagree": 0}, "on_each_pair's_order": {"agree": 3, "disagree": 0}, "mean_difference": 0.903, "mean_absolute_difference_as_percent_of_the_mean_size": 29.4, "mean_absolute_difference_in_changes_between_members_as_percent_of_their_mean_size": 10.3}}}, {"quantity": "the crystal's ionisation energy through the film's faces, as their mean, in eV", "methods_and_checks": ["Single points, in VASP unless another code is named, on r²SCAN+rVV10 structures that the learned potential PET-MAD searched, at 0 K with static nuclei. One-shot HSE06 is HSE06's energy and levels on r²SCAN+rVV10's orbitals, without self-consistency. The crystals' ionisation energies in HSE06, one-shot or self-consistent, against 9 from photoemission on oxides and GaN: 7% off on average (our mark is 10%), and 3 are too large in size; the changes between them are 71% off (mark 50%), and 24 of 27 go the right way. This missed our marks. A search with twice the effort, from another seed, found a lower form, by over 0.02 J/m², in 3 of 34 films with an ending or moved ions that keep their phase. The largest gain was 0.09 J/m², or 8% of their mean surface energy. The records give the forms so found, but a film with no such start may have missed as much. With hydrogen on the faces, the levels depend on which of several nearly tied arrangements is lowest. In 33 of our first 94 watered films with several forms, those within 0.1 eV of each other differed by over 0.5 eV in the vacuum's step, and by up to 1.9 eV, or 30% of an ionisation energy. One-shot gaps are wider than self-consistent ones by 10% in TiO2, 32% in CeO2, and within 5% of them in our other compounds that had both."], "members": [{"member": "HfO2", "note": "A film that we count as having left this phase is 0.49 J/m² lower in r²SCAN+rVV10. Any faces with which it leaves its phase are passed over, so its faces needn't be those that it has at other thicknesses. The bare film that its change counts from is only metastable, 0.44 J/m² over one that has left the phase, in r²SCAN+rVV10.", "r²SCAN+rVV10": 7.01, "one-shot HSE06": 7.77, "HSE06": 7.75}, {"member": "ZrO2", "note": "A film that we count as having left this phase is 0.44 J/m² lower in r²SCAN+rVV10. Any faces with which it leaves its phase are passed over, so its faces needn't be those that it has at other thicknesses. The bare film that its change counts from is only metastable, 0.37 J/m² over one that has left the phase, in r²SCAN+rVV10.", "r²SCAN+rVV10": 6.81, "one-shot HSE06": 7.56, "HSE06": 7.56}, {"member": "Hf0.5Zr0.5O2", "note": "A film that we count as having left this phase is 0.47 J/m² lower in r²SCAN+rVV10. Any faces with which it leaves its phase are passed over, so its faces needn't be those that it has at other thicknesses. The bare film that its change counts from is only metastable, 0.40 J/m² over one that has left the phase, in r²SCAN+rVV10.", "r²SCAN+rVV10": 6.88, "one-shot HSE06": 7.63, "HSE06": 7.61}], "agreement": {"margin": 0.05, "all methods": {"on_each_member's_sign": {"agree": 3, "disagree": 0}, "on_each_pair's_order": {"agree": 2, "disagree": 0, "too_close_to_tell": 1}}, "one-shot HSE06 against r²SCAN+rVV10": {"on_each_member's_sign": {"agree": 3, "disagree": 0}, "on_each_pair's_order": {"agree": 3, "disagree": 0}, "mean_difference": 0.753, "mean_absolute_difference_as_percent_of_the_mean_size": 10.9, "mean_absolute_difference_in_changes_between_members_as_percent_of_their_mean_size": 5.0}, "HSE06 against r²SCAN+rVV10": {"on_each_member's_sign": {"agree": 3, "disagree": 0}, "on_each_pair's_order": {"agree": 2, "disagree": 0, "too_close_to_tell": 1}, "mean_difference": 0.74, "mean_absolute_difference_as_percent_of_the_mean_size": 10.7, "mean_absolute_difference_in_changes_between_members_as_percent_of_their_mean_size": 10.0}}}, {"quantity": "the energy of the change from the bare film, against free NH3 and H2O at 0 K, in eV for each (O replaced by NH)", "methods_and_checks": ["Single points, in VASP unless another code is named, on r²SCAN+rVV10 structures that the learned potential PET-MAD searched, at 0 K with static nuclei. One-shot HSE06 is HSE06's energy and levels on r²SCAN+rVV10's orbitals, without self-consistency. It hasn't been checked against measurements. A search with twice the effort, from another seed, found a lower form, by over 0.02 J/m², in 3 of 34 films with an ending or moved ions that keep their phase. The largest gain was 0.09 J/m², or 8% of their mean surface energy. The records give the forms so found, but a film with no such start may have missed as much."], "members": [{"member": "HfO2", "note": "A film that we count as having left this phase is 0.49 J/m² lower in r²SCAN+rVV10. Any faces with which it leaves its phase are passed over, so its faces needn't be those that it has at other thicknesses. The bare film that its change counts from is only metastable, 0.44 J/m² over one that has left the phase, in r²SCAN+rVV10.", "r²SCAN+rVV10": 1.136, "r²SCAN": 1.107, "PBEsol": 1.155, "LDA": 1.302, "one-shot HSE06": 1.016, "HSE06": 1.014}, {"member": "ZrO2", "note": "A film that we count as having left this phase is 0.44 J/m² lower in r²SCAN+rVV10. Any faces with which it leaves its phase are passed over, so its faces needn't be those that it has at other thicknesses. The bare film that its change counts from is only metastable, 0.37 J/m² over one that has left the phase, in r²SCAN+rVV10.", "r²SCAN+rVV10": 1.24, "r²SCAN": 1.222, "PBEsol": 1.316, "LDA": 1.446, "one-shot HSE06": 1.174, "HSE06": 1.183}, {"member": "Hf0.5Zr0.5O2", "note": "A film that we count as having left this phase is 0.47 J/m² lower in r²SCAN+rVV10. Any faces with which it leaves its phase are passed over, so its faces needn't be those that it has at other thicknesses. The bare film that its change counts from is only metastable, 0.40 J/m² over one that has left the phase, in r²SCAN+rVV10.", "r²SCAN+rVV10": 1.19, "r²SCAN": 1.169, "PBEsol": 1.237, "LDA": 1.372, "one-shot HSE06": 1.099, "HSE06": 1.102}], "agreement": {"margin": 0.03, "all methods": {"on_each_member's_sign": {"agree": 3, "disagree": 0}, "on_each_pair's_order": {"agree": 3, "disagree": 0}}, "r²SCAN against r²SCAN+rVV10": {"on_each_member's_sign": {"agree": 3, "disagree": 0}, "on_each_pair's_order": {"agree": 3, "disagree": 0}, "mean_difference": -0.0227, "mean_absolute_difference_as_percent_of_the_mean_size": 1.9, "mean_absolute_difference_in_changes_between_members_as_percent_of_their_mean_size": 10.6}, "PBEsol against r²SCAN+rVV10": {"on_each_member's_sign": {"agree": 3, "disagree": 0}, "on_each_pair's_order": {"agree": 3, "disagree": 0}, "mean_difference": 0.0473, "mean_absolute_difference_as_percent_of_the_mean_size": 4.0, "mean_absolute_difference_in_changes_between_members_as_percent_of_their_mean_size": 54.8}, "LDA against r²SCAN+rVV10": {"on_each_member's_sign": {"agree": 3, "disagree": 0}, "on_each_pair's_order": {"agree": 3, "disagree": 0}, "mean_difference": 0.185, "mean_absolute_difference_as_percent_of_the_mean_size": 15.5, "mean_absolute_difference_in_changes_between_members_as_percent_of_their_mean_size": 38.5}, "one-shot HSE06 against r²SCAN+rVV10": {"on_each_member's_sign": {"agree": 3, "disagree": 0}, "on_each_pair's_order": {"agree": 3, "disagree": 0}, "mean_difference": -0.0923, "mean_absolute_difference_as_percent_of_the_mean_size": 7.8, "mean_absolute_difference_in_changes_between_members_as_percent_of_their_mean_size": 51.9}, "HSE06 against r²SCAN+rVV10": {"on_each_member's_sign": {"agree": 3, "disagree": 0}, "on_each_pair's_order": {"agree": 3, "disagree": 0}, "mean_difference": -0.089, "mean_absolute_difference_as_percent_of_the_mean_size": 7.5, "mean_absolute_difference_in_changes_between_members_as_percent_of_their_mean_size": 62.5}}}, {"quantity": "the mean surface stress, in N/m", "methods_and_checks": ["Single points, in VASP unless another code is named, on r²SCAN+rVV10 structures that the learned potential PET-MAD searched, at 0 K with static nuclei. One-shot HSE06 is HSE06's energy and levels on r²SCAN+rVV10's orbitals, without self-consistency. It hasn't been checked against measurements. A search with twice the effort, from another seed, found a lower form, by over 0.02 J/m², in 3 of 34 films with an ending or moved ions that keep their phase. The largest gain was 0.09 J/m², or 8% of their mean surface energy. The records give the forms so found, but a film with no such start may have missed as much."], "members": [{"member": "HfO2", "note": "A film that we count as having left this phase is 0.49 J/m² lower in r²SCAN+rVV10. Any faces with which it leaves its phase are passed over, so its faces needn't be those that it has at other thicknesses. The bare film that its change counts from is only metastable, 0.44 J/m² over one that has left the phase, in r²SCAN+rVV10.", "r²SCAN+rVV10": 3.34}, {"member": "ZrO2", "note": "A film that we count as having left this phase is 0.44 J/m² lower in r²SCAN+rVV10. Any faces with which it leaves its phase are passed over, so its faces needn't be those that it has at other thicknesses. The bare film that its change counts from is only metastable, 0.37 J/m² over one that has left the phase, in r²SCAN+rVV10.", "r²SCAN+rVV10": 3.31}, {"member": "Hf0.5Zr0.5O2", "note": "A film that we count as having left this phase is 0.47 J/m² lower in r²SCAN+rVV10. Any faces with which it leaves its phase are passed over, so its faces needn't be those that it has at other thicknesses. The bare film that its change counts from is only metastable, 0.40 J/m² over one that has left the phase, in r²SCAN+rVV10.", "r²SCAN+rVV10": 3.31}]}, {"quantity": "the polar shift in the film's middle, as a percentage of the crystal's", "methods_and_checks": ["Single points, in VASP unless another code is named, on r²SCAN+rVV10 structures that the learned potential PET-MAD searched, at 0 K with static nuclei. One-shot HSE06 is HSE06's energy and levels on r²SCAN+rVV10's orbitals, without self-consistency. It hasn't been checked against measurements. A search with twice the effort, from another seed, found a lower form, by over 0.02 J/m², in 3 of 34 films with an ending or moved ions that keep their phase. The largest gain was 0.09 J/m², or 8% of their mean surface energy. The records give the forms so found, but a film with no such start may have missed as much. With hydrogen on the faces, the levels depend on which of several nearly tied arrangements is lowest. In 33 of our first 94 watered films with several forms, those within 0.1 eV of each other differed by over 0.5 eV in the vacuum's step, and by up to 1.9 eV, or 30% of an ionisation energy."], "members": [{"member": "HfO2", "note": "A film that we count as having left this phase is 0.49 J/m² lower in r²SCAN+rVV10. Any faces with which it leaves its phase are passed over, so its faces needn't be those that it has at other thicknesses. The bare film that its change counts from is only metastable, 0.44 J/m² over one that has left the phase, in r²SCAN+rVV10.", "r²SCAN+rVV10": 97.0}, {"member": "ZrO2", "note": "A film that we count as having left this phase is 0.44 J/m² lower in r²SCAN+rVV10. Any faces with which it leaves its phase are passed over, so its faces needn't be those that it has at other thicknesses. The bare film that its change counts from is only metastable, 0.37 J/m² over one that has left the phase, in r²SCAN+rVV10.", "r²SCAN+rVV10": 96.0}, {"member": "Hf0.5Zr0.5O2", "note": "A film that we count as having left this phase is 0.47 J/m² lower in r²SCAN+rVV10. Any faces with which it leaves its phase are passed over, so its faces needn't be those that it has at other thicknesses. The bare film that its change counts from is only metastable, 0.40 J/m² over one that has left the phase, in r²SCAN+rVV10.", "r²SCAN+rVV10": 95.0}]}]}